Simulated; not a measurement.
{"formula": "LaTeO4F", "space_group": "C2/m", "property": "Bader charges", "method": {"name": "r²SCAN, with Bader's analysis of the density", "program": "our DFT code", "known_error": "In our tests on over 100 crystals, our DFT code's and VASP's mean charges of an element differed by 0.01 e in the median, and by about 0.3 e at most, in perchlorates, where our DFT code's match a calculation with all the electrons."}, "notes": ["Sites are numbered by element in the order of the structure's list, and are given only where an element's atoms differ by 0.05 e or more.", "A Bader charge is not an oxidation state: in a salt it's usually smaller, and in an alloy it also counts how the atoms share the space.", "Our own script averages the atoms' charges, and gives any maximum of the density on a bond between two like atoms of a non-metal or metalloid to those atoms.", "The values leave out spin–orbit coupling.", "The remaining notes are on the crystal's structure and ground state.", "The gap in r²SCAN is typically 20 to 30% too narrow, by our tests."], "structure": {"cell": {"a": 9.776, "b": 7.667, "c": 7.226, "beta": 105.98}, "sites": [["La", "4i", 0.2051, 0, 0.1199], ["Te", "4i", 0.3488, 0, 0.7151], ["O", "4i", 0.2364, 0, 0.4717], ["O", "4i", 0.4635, 0, 0.2659], ["O", "8j", 0.1945, 0.3205, 0.1439], ["F", "4i", 0.0234, 0, 0.8318]], "relaxed_in": "r²SCAN", "starting_structure": "a calculated one from the Alexandria database"}, "values": {"mean_charges_e": {"La": 2.35, "Te": 3.23, "O": -1.2, "F": -0.78}, "charges_of_unlike_sites_e": {"O1": -1.16, "O2": -1.18, "O3": -1.23}, "mean_basin_volumes_Å3": {"La": 18.0, "Te": 13.1, "O": 18.4, "F": 17.2}}, "ground_state": {"method": "r²SCAN", "program": "our DFT code", "energy_above_hull_meV_per_atom": 114, "magnetic_order": "none"}, "notes_on_the_results": {"notes": ["The basins leave out 6% of the cell, where the density is under 0.001 electrons per bohr³."]}, "run_times": {"this_property": ["Our DFT code, r²SCAN single point with Bader charges (14 atoms, 144 k-points): 32 s on 4 vCPUs (AMD EPYC)."]}}